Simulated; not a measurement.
{"formula": "La2Pt2O7", "space_group": "Fd-3m", "property": "lattice thermal conductivity", "of": {"temperature_K": 600}, "method": {"name": "the phonons' Boltzmann equation with three-phonon, four-phonon and isotope scattering, and wave-like tunnelling between branches, on forces from r²SCAN", "program": "The DFT code, phono3py 4.13 and FourPhonon 1.3, with our own scripts for the force constants", "known_error": "In our test of r²SCAN near 300 K on 44 crystals that are bonded in three dimensions, it lay typically 13% above single crystals' measured values and 50% above polycrystals', and one in ten was off by a factor of 2."}, "notes": ["The crystal is taken as perfectly ordered, and any mixing of its elements on one kind of site, as in a solid solution, would usually lower the conductivity, and greatly if their masses differ widely.", "The conductivity is a mean over directions, for the perfect lattice as it is at 0 K, whether or not that survives to this temperature.", "The force constants were fitted to the forces in 32 randomly displaced supercells, with Born charges found by perturbation theory with r²SCAN.", "The strongest bonds set the cubic forces' share, which says little of a loosely held atom.", "The carriers' medians are weighted by the heat that each mode carries, and that of the free path needn't be the product of the other two. These medians follow whichever modes still carry the heat, so more scattering can raise them.", "Branches are counted from the lowest at each wavevector.", "The phonons' mesh has 343 wavevectors, and a listed mode's share of the heat is that of all its equivalent wavevectors together. The modes nearest Γ also stand for the longer waves that the mesh misses, so their shares, and those of the lowest frequencies, depend on the mesh.", "Tunnelling between branches is in the conductivity, and is left out of the shares of the heat and of the medians.", "Wavevectors q are in the reciprocal axes of the conventional cell.", "The values leave out spin–orbit coupling.", "The remaining notes are on the crystal's structure and ground state.", "In our tests on compounds of Rh, Ir, Pd, Pt or Au with oxygen or a halogen, the gap in r²SCAN was typically 30 to 50% narrower than HSE06's, which may itself be too wide."], "values": {"conductivity_W_per_m_K": 5.7, "isotopically_pure_conductivity_W_per_m_K": 5.7, "conductivity_in_100_nm_grains_W_per_m_K": 3.7, "frequency_below_which_heat_is_carried_in_100_nm_grains_cm-1": {"50%": 74, "90%": 235}, "percent_of_heat_by_the_lowest_three_branches_in_100_nm_grains": 51, "lattice_thermal_diffusivity_mm2_per_s": 2.0, "isochoric_heat_capacity_MJ_per_m3_K": 2.91, "heat_carriers": {"median_free_path_nm": 48, "median_speed_km_per_s": 2.7, "median_lifetime_ps": 20, "percent_of_heat_capacity_that_carries_half_the_heat": 0.61}, "frequency_below_which_heat_is_carried_cm-1": {"50%": 49, "90%": 177}, "percent_of_heat_by_frequency_cm-1": {"0 to 25": 10, "25 to 50": 44, "50 to 75": 13, "75 to 100": 10, "100 to 125": 8, "125 to 150": 2, "150 to 175": 2, "175 to 200": 3, "200 to 225": 1, "225 to 250": 2, "over 250": 5}, "percent_of_heat_by_branch": {"1": 25, "2": 19, "3": 22, "4": 1, "5": 1, "6": 9, "7 to 66": 24}, "modes_that_carry_the_most_heat": [{"branch": 3, "at": "q = (1/7, 1/7, 1/7)", "equivalent_wavevectors": 8, "frequency_cm-1": 46, "speed_km_per_s": 5.8, "lifetime_ps": 30, "percent_of_heat": 11.7}, {"branch": 3, "at": "q = (2/7, 0, 0)", "equivalent_wavevectors": 6, "frequency_cm-1": 50, "speed_km_per_s": 5.4, "lifetime_ps": 38, "percent_of_heat": 8.8}, {"branch": 6, "at": "q = (3/7, 1/7, 1/7)", "equivalent_wavevectors": 24, "frequency_cm-1": 83, "speed_km_per_s": 5.1, "lifetime_ps": 8.3, "percent_of_heat": 5.3}, {"branch": 1, "at": "q = (3/7, 1/7, 1/7)", "equivalent_wavevectors": 24, "frequency_cm-1": 43, "speed_km_per_s": 2.8, "lifetime_ps": 25, "percent_of_heat": 4.8}, {"branch": 2, "at": "q = (1/7, 1/7, 1/7)", "equivalent_wavevectors": 8, "frequency_cm-1": 22, "speed_km_per_s": 2.8, "lifetime_ps": 55, "percent_of_heat": 4.8}, {"branch": 1, "at": "q = (1/7, 1/7, 1/7)", "equivalent_wavevectors": 8, "frequency_cm-1": 22, "speed_km_per_s": 2.8, "lifetime_ps": 55, "percent_of_heat": 4.8}, {"branch": 1, "at": "q = (2/7, 2/7, 0)", "equivalent_wavevectors": 12, "frequency_cm-1": 33, "speed_km_per_s": 2.4, "lifetime_ps": 44, "percent_of_heat": 3.5}, {"branch": 2, "at": "q = (3/7, 1/7, 1/7)", "equivalent_wavevectors": 24, "frequency_cm-1": 45, "speed_km_per_s": 2.7, "lifetime_ps": 19, "percent_of_heat": 3.3}], "heat_capacity_weighted_anharmonic_linewidth_percent_of_frequency": 3.4, "cubic_forces_at_classical_thermal_displacements_percent_of_harmonic": 19, "four_phonon_percent_of_heat_carrying_phonons_scattering": 10, "tunnelling_percent_of_conductivity": 9}, "structure": {"origin_choice": 2, "cell": {"a": 10.541}, "sites": [["La", "16c", 0, 0, 0], ["Pt", "16d", 0.5, 0.5, 0.5], ["O", "8a", 0.125, 0.125, 0.125], ["O", "48f", 0.4188, 0.125, 0.125]], "relaxed_in": "r²SCAN", "starting_structure": "a calculated one from the Materials Project"}, "ground_state": {"method": "r²SCAN", "program": "dft", "energy_above_hull_meV_per_atom": 1, "magnetic_order": "none"}, "notes_on_the_results": {"notes": ["The conductivity would be 10% higher without four-phonon scattering, and unchanged in the relaxation-time approximation.", "Our own correction for the longest sound waves, which phono3py's mesh samples poorly, gives 16% of the conductivity.", "The grains' walls are taken to scatter every phonon. The conductivity in grains includes 0.52 W/(m K) of tunnelling, which was calculated again with the walls' scattering added to the modes' widths.", "Tunnelling isn't calculated again for the mean values without four-phonon scattering and with one isotope of each element, but is held at 0.53 W/(m K).", "By the fitted force constants, the lowest optical mode at Γ is 59 cm⁻¹, with 95% of its kinetic energy on La; and the lowest mode of the waves that double the cell, at L, is 60 cm⁻¹, moving the atoms mostly across the wavevector, with 97% of its kinetic energy on La. A mode can be low because its atoms are heavy, so these shares needn't show which atom is held most loosely.", "A separate calculation of its harmonic spectrum, by frozen waves, found no imaginary mode at its own wavevectors."]}, "run_times": {"this_property": ["Drawing of randomly displaced supercells: 1 s on 4 vCPUs (AMD EPYC).", "r²SCAN single point, 36 runs: from 16 s (66 atoms, 9 k-points) to 72 s (110 atoms, 12 k-points) on 16 vCPUs (AMD EPYC), summing to 22 min.", "r²SCAN DFPT permittivity and Born charges with their ground state (22 atoms, 4×4×4 k-mesh, further k-points of its own for the field's response): 22 s on 16 vCPUs (AMD EPYC).", "phono3py and FourPhonon, phonon Boltzmann transport with three-phonon scattering and randomly sampled four-phonon processes, after a fit of force constants to given forces (22 atoms, 343 three-phonon q-points): 79 s on 16 vCPUs (Intel Xeon).", "Together these used 6.2 vCPU-hours."]}}